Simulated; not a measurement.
{"formula": "CaFeIn4", "space_group": "Pmma", "property": "orbital make-up of the electronic states", "method": {"name": "r²SCAN, with Löwdin's projections of the states", "program": "our DFT code", "known_error": "In our tests on 61 crystals, our DFT code and VASP agreed within 0.05 eV on a centre and 1 point on a share nine times in ten, but another choice of orbitals often changes a share by 10 to 60% of itself, and typically moves a centre by 0.1 eV, or by 0.3 for an early metal's d and 0.7 for a metal's p."}, "notes": ["Our DFT code projects the states on free atoms' orbitals, made orthogonal by Löwdin's method, and our own script averages over energy, so counts and shares are approximate.", "A shell's centre is the mean energy of the middle 80% of its filled states, over all its element's atoms, and its marks are the means around their 10% and 90% points. Its count includes its share of the bonds, so a formally empty shell has one too.", "Energies are from the Fermi level, and states are counted down to −12 eV, or −17 for In 5s and In 5p. A shell may have gaps between its marks, so its centre is a mean and needn't be a level. Weight in a distant band can pull a mark far out, and the centre too.", "Densities of states are of both spins, and are converged to about 5%, except beside narrow peaks and in dips. Those at the Fermi level are averaged over about 0.1 eV, so beside a steep edge they take in its tail.", "The rest of the states lies in shells that aren't named, such as most elements' outer s, or in no orbital, as between the atoms. Most metals' empty p shells aren't projected on, so their neighbours' counts and shares take in part of that weight.", "The empty d shell of Ca is projected on for the shares, and not for the counts.", "The d shell of Ca is wide enough to take in part of the neighbours' states, so its weight at the Fermi level can be too high.", "These states are calculated without spin–orbit coupling, which would split In 5p.", "The remaining notes are on the crystal's structure and ground state.", "r²SCAN puts the magnetic metals Cr, Fe and Co too low in energy beside many of their compounds, so one that has been made can seem unstable, most of all where that element is among its competing phases.", "r²SCAN can give a metal moments that are too large, or that the real one lacks, and can choose the wrong order."], "values": {"filled_shells": {"Fe 3d": {"electrons_per_atom": 6.8, "centre_eV": -2.61, "lower_mark_eV": -3.9, "upper_mark_eV": -0.7}, "In 5s": {"electrons_per_atom": 1.2, "centre_eV": -5.62, "lower_mark_eV": -8.9, "upper_mark_eV": -1.8}, "In 5p": {"electrons_per_atom": 2.3, "centre_eV": -3.19, "lower_mark_eV": -7.4, "upper_mark_eV": -0.8}}, "states_at_the_fermi_level_per_eV_per_atom": 0.31, "mean_states_per_eV_per_atom_in_ranges_from_the_fermi_level": {"−1.5 to 0 eV": 0.53, "−0.3 to 0 eV": 0.36, "0 to 0.3 eV": 0.38, "0 to 1.5 eV": 0.58}, "shares_at_the_fermi_level_percent": {"Fe 3d": 38, "In 5p": 35, "Ca 3d": 10, "In 5s": 10, "the rest": 7}, "states_at_the_fermi_level_per_eV_per_atom_of_its_element": {"Ca 3d": 0.19, "Fe 3d": 0.72, "In 5s": 0.046, "In 5p": 0.16}}, "structure": {"cell": {"a": 8.699, "b": 4.234, "c": 7.56}, "sites": [["Ca", "2e", 0.25, 0, 0.389], ["Fe", "2e", 0.25, 0, 0.8066], ["In", "2a", 0, 0, 0], ["In", "2f", 0.25, 0.5, 0.0652], ["In", "4j", 0.0665, 0.5, 0.6848]], "relaxed_in": "r²SCAN", "starting_structure": "a calculated one from the Alexandria database"}, "ground_state": {"method": "r²SCAN", "program": "our DFT code", "energy_above_hull_meV_per_atom": 119, "magnetic_order": "antiferromagnetic"}, "notes_on_the_results": {"notes": ["Within 1.5 eV of the Fermi level the density of states, per eV and atom and averaged over about 0.1 eV, is highest (0.79) at +0.80 eV. Within 1.5 eV of the Fermi level it is lowest (0.28) at −0.05 eV."]}, "run_times": {"this_property": ["Our DFT code, r²SCAN single point with density of states, 2 runs (24 atoms, 100 k-points, 576-point k-mesh for the density of states, spin-polarised): 3.3 to 3.7 min each on 16 vCPUs (Intel Xeon).", "Of these, the runs added for the analysis of the shells (methods run: r²SCAN) used 59 vCPU-minutes.", "Of these, the runs added for the analysis of the Fermi level (methods run: r²SCAN) used 52 vCPU-minutes.", "A calculation may also rest on runs that weren't added for it."]}}